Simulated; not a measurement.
{"formula": "DyCu2Ge2", "space_group": "I4/mmm", "property": "surface energy and work function", "of": {"face": "(1 0 1)", "termination": "half a plane of Dy, with Cu at 0.94 Å beneath it as cut"}, "method": {"name": "r²SCAN on a slab", "program": "our DFT code", "known_error": "In our r²SCAN tests, work functions were 0.2 eV too low on average and up to 0.7 (37 faces of 16 crystals), and five elements' mean surface energies within 21% of measurement; compounds' are untested."}, "notes": ["The surface stress is rough: in our test on one face of a metal, it went from 0.8 to 1.9 N/m with the mesh and the thickness.", "The cut leaves half of one plane on each side, and a face that ends in a whole plane can have very different values.", "The cut breaks 18.1 Dy–Cu (3.26 Å), 18.1 Dy–Ge (3.10 Å), 9.0 Cu–Cu (2.84 Å) and 9.0 Cu–Ge (2.42 Å) bonds per nm², for the two new faces together.", "The slab is bare and stoichiometric. A learned potential (PET-OMat) chose its cut and starting positions, from which r²SCAN relaxed it. A reconstruction may have been missed, and no other thickness was tried.", "The remaining notes are on the crystal's structure and ground state.", "Dy is calculated as trivalent, with its 4f electrons held in the core, so their moment and levels are left out. Its PAW file is pslibrary's, regenerated with an added f projector that was set by agreement with VASP."], "values": {"surface_energy_J_per_m2": 1.42, "work_function_eV": 3.28, "tensile_surface_stress_averaged_over_directions_N_per_m": 0.7, "outer_atoms_move_out_from_slab_middle_A": {"Dy": -0.39}}, "structure": {"cell": {"a": 4.023, "c": 10.241}, "sites": [["Dy", "2a", 0, 0, 0], ["Cu", "4d", 0, 0.5, 0.25], ["Ge", "4e", 0, 0, 0.3807]], "relaxed_in": "r²SCAN", "starting_structure": "a calculated one from the Materials Project", "slab": {"atoms": 40, "thickness_A": 15.0, "surface_cell": {"a": 4.02, "b": 11.0, "gamma": 90.0}}}, "ground_state": {"method": "r²SCAN", "program": "our DFT code", "energy_above_hull_meV_per_atom": 0, "magnetic_order_without_4f_moments": "none"}, "notes_on_the_results": {"notes": ["Another cut of this face gives 1.51 J/m², as the mean of its two sides."]}, "run_times": {"this_property": ["The learned potential PET-OMat, first guess at the structure, which DFT may not use (5 atoms): 7 s on 4 vCPUs (AMD EPYC).", "The learned potential PET-OMat, screening and relaxations of candidate slabs, 3 runs (at most 112 atoms): from 30 s (1 face) to 2.7 min (13 faces) on 16 vCPUs (AMD EPYC), summing to 3.9 min.", "Our DFT code, r²SCAN relaxation in a fixed cell (30 atoms, 45 k-points, cell with vacuum, 6 steps): 6.1 min on 4 vCPUs (Intel Xeon Platinum 8259CL).", "Our DFT code, r²SCAN single point (30 atoms, 98 k-points, cell with vacuum): 5 s on one H100 GPU.", "Our DFT code, r²SCAN single point (5 atoms, 2,450 k-points): 64 s on 4 vCPUs (Intel Xeon 6975P-C).", "Our DFT code, r²SCAN relaxation in a fixed cell, 4 runs (cell with vacuum): from 17 s (15 atoms, 81 k-points, 4 steps) to 76 s (40 atoms, 36 k-points, 5 steps) on 16 vCPUs (AMD EPYC), summing to 3.1 min.", "Our DFT code, r²SCAN single point, 3 runs: from 44 s (5 atoms, 2,548 k-points) to 66 s (15 atoms, 196 k-points, cell with vacuum) on 4 vCPUs (AMD EPYC), summing to 2.9 min.", "Our DFT code, r²SCAN single point, 5 runs: from 22 s (10 atoms, 1,260 k-points) to 79 s (20 atoms, 196 k-points, cell with vacuum) on 16 vCPUs (AMD EPYC), summing to 4.3 min.", "Together these used 3.7 vCPU-hours and 5 s of an H100.", "These runs were for 5 cuts of its faces together."]}}